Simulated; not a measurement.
{"formula": "ReCl6", "space_group": "R-3", "property": "optical response and colour of a metal", "method": {"name": "r²SCAN+rVV10", "program": "dft", "known_error": "In our tests on 21 metals, its reflectance near 633 nm missed the measured one by 4 percentage points in the median, but by 19 to 28 in copper, TiN and AuAl₂, and in an earlier test by 38 in VN."}, "notes": ["The spectrum is that of independent particles, without local fields or spin–orbit coupling. The free electrons' damping isn't calculated, but taken as 0.1 eV. The transitions between bands are smeared by 0.1 eV, and their lifetimes, which would smooth peaks and dips, are left out.", "A reflectance is a flat surface's at normal incidence, and the colour is that of its mirror reflection in daylight. They and ε are means over polarisations. The film is free-standing and has that mean ε, and the sunlight is AM1.5G. The sphere is far smaller than the wavelength, and a value for a range is a mean over photon energy.", "These are the figures of the magnetic order that is given, and can change much with that order. The plasma energy and colour can be far off if the moments are false.", "The lowest plasmon is taken as the first energy at which ε₁ rises through zero with an ε₂ under 2, or under 5 if that zero is sharp. The strongest peak of energy loss can lie far higher.", "The remaining notes are on the crystal's structure and ground state.", "The crystal's molecules are separate and have unpaired electrons, so the run could miss a gap that needs those to stay on their own molecules, or the molecules to distort or pair up.", "Without a U, r²SCAN+rVV10 can turn an insulating oxide or halide with moments into a metal.", "The magnetic orders were compared without spin–orbit coupling, which is strong on Re, and can change which is lowest.", "r²SCAN+rVV10 can give a metal moments that are too large, or that the real one lacks, and can choose the wrong order."], "caution": "The crystal's structure or ground state is in some doubt; see the notes after the results.", "values": {"unscreened_plasma_energy_of_free_electrons_eV": 1.24, "least_unscreened_plasma_energy_over_polarisations_eV": 1.17, "polarisation_of_plasmon_and_onset": "along c", "lowest_plasmon_eV": 0.71, "interband_onset_eV": null, "width_of_clear_window_above_plasmon_eV": 0.43, "reflectance_percent": {"450 nm": 34, "550 nm": 39, "633 nm": 34, "650 nm": 33}, "permittivity_at_633_nm": {"ε1": 7.8, "ε2": 8.7}, "interband_ε2": {"0.5 eV": 8.5, "0.75 eV": 0.56, "1 eV": 0.05, "1.25 eV": 3.2, "1.5 eV": 5.2, "2 eV": 9.4, "3 eV": 3.3, "5 eV": 1.2}, "colour_CIELAB": {"L*": 68, "a*": -7, "b*": 4, "C*": 8}, "sunlight_absorbed_by_an_opaque_piece_percent": 69, "daylight_through_a_10_nm_film_percent": 42, "width_of_hyperbolic_range_eV": 0.0, "absorption_of_a_small_sphere_in_water_um2_per_um3": {"400 to 700 nm": 29, "700 to 1350 nm": 3.5}, "mean_interband_ε2_from_800_to_2500_nm": 2.4}, "structure": {"cell": {"a": 5.942, "c": 16.279}, "sites": [["Re", "3a", 0, 0, 0], ["Cl", "18f", 0.0049, 0.3163, 0.0806]], "relaxed_in": "r²SCAN+rVV10", "starting_structure": "a calculated one from the Materials Project"}, "ground_state": {"method": "r²SCAN+rVV10", "program": "dft", "energy_above_hull_meV_per_atom": 0, "magnetic_order": "ferromagnetic"}, "notes_on_the_results": {"notes": ["The free electrons' plasma energy is 1.24 eV (1.2 across c and 1.4 along c). The plasmon is given for light polarised along c, where the crystal conducts best. With the transitions between bands, the lowest plasmon lies at 0.71 eV, where that polarisation's ε₁ rises through zero and ε₂, with the free electrons' part, is 1.3. By axis, the lowest plasmons are: 0.78 eV (a zero at 0.12 eV is too damped) across c and 0.71 eV along c.", "Up to 8 eV, the mean ε₂ of the transitions between bands has local peaks of 10 at 2.2 eV, 3.8 at 5.7 eV and 5.6 at 7.5 eV. For light polarised along c, the ε₂ of the transitions between bands is already over 1 at 0.3 eV, the lowest energy that is looked at, so no onset is given. But it falls under 1 higher up. Counting only energies below 5 eV, it stays there longest from 4.13 eV, and that stretch ends at 4.94 eV. It stays under 1 from the plasmon up to 1.14 eV, which is a clear window of 0.43 eV.", "At 633 nm, depending on the polarisation, it reflects 33% across c and 37% along c, a contrast of 4 points.", "Between 0.5 and 5 eV, a small sphere of it in water absorbs with its most prominent peak at 3.00 eV, where its cross-section for each volume is 51 μm² per μm³ and ε is −0.52 + 2.8i. The sphere's plasmon needs ε₁ near −3.5 and a small ε₂.", "From 2.32 eV to 2.44 eV, ε₁ is negative for one polarisation and positive for another, and that is the widest of several such stretches. But to count as hyperbolic it has to be larger in size than ε₂ in both, and no such range is 0.05 eV wide. Within that stretch it comes nearest at 2.39 eV, where ε is 0.85 + 9.4i across c and −0.67 + 8.8i along c.", "The remaining notes are on the crystal's structure and ground state.", "The Re ions lie on a symmetry axis and, by a rough count from the net moment, may have their d level partly filled. Uniform strains that split it led to no clearly lower state, but no run started from a Jahn–Teller distortion that alternates from ion to ion. So r²SCAN+rVV10 could have missed a gap that needs such a distortion, or an order of the orbitals or charges."]}, "run_times": {"this_property": ["r²SCAN+rVV10 single point with independent-particle optics (7 atoms, 784 k-points, 82 bands, k·p interpolation between the k-points, spin-polarised): 35 s on 16 vCPUs (AMD EPYC)."]}}